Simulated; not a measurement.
{"formula": "LiInRh4O8", "space_group": "F-43m", "property": "infrared spectrum", "method": {"name": "r²SCAN, from the harmonic vibrations at Γ and the Born charges", "program": "dft", "known_error": "In our tests of r²SCAN on 200 measured infrared and Raman lines of 41 crystals, half of the frequencies were within 1.6% and nine in ten within 7%, soft ones worst, but no intensity was compared with a measurement."}, "notes": ["By symmetry, the optical modes are 3A1 + 3E, seen in Raman spectra alone; 7T2, seen in both Raman and infrared spectra; and 3T1, seen in neither.", "Only a few kinds of bond are examined in naming a mode's motion, so it may also stretch others.", "The lines are at their harmonic, transverse frequencies. Stability away from Γ wasn't calculated. Intensities are areas, averaged over directions and for a mole of the formula as it's written. A relative one has the largest as 100, and is null where symmetry forbids the line. Only the main shares of the kinetic energy are given.", "The remaining notes are on the crystal's structure and ground state.", "The gap of an oxide of Zn, Cd, In or tetravalent Sn in r²SCAN is often half the real one."], "values": {"infrared_active_lines": 7, "strongest_line_cm-1": 510, "its_intensity_km_per_mol": 4274, "total_intensity_km_per_mol": 7266, "highest_polar_longitudinal_frequency_cm-1": 630, "lines": [{"frequency_cm-1": 156, "symmetry": "T2", "relative_intensity": 3, "raman_active": true, "kinetic_energy": "In 73%, Rh 19%"}, {"frequency_cm-1": 177, "symmetry": "T1", "relative_intensity": null, "raman_active": false, "kinetic_energy": "Rh 85%"}, {"frequency_cm-1": 279, "symmetry": "T2", "relative_intensity": 0, "raman_active": true, "kinetic_energy": "Rh 70%, Li 15%"}, {"frequency_cm-1": 283, "symmetry": "E", "relative_intensity": null, "raman_active": true, "kinetic_energy": "Rh 97%"}, {"frequency_cm-1": 329, "symmetry": "T2", "relative_intensity": 13, "raman_active": true, "kinetic_energy": "Li 82%, Rh 15%"}, {"frequency_cm-1": 380, "symmetry": "A1", "relative_intensity": null, "raman_active": true, "kinetic_energy": "Rh 99%"}, {"frequency_cm-1": 443, "symmetry": "E", "relative_intensity": null, "raman_active": true, "kinetic_energy": "O 98%", "motion": "stretches Rh–O"}, {"frequency_cm-1": 448, "symmetry": "T1", "relative_intensity": null, "raman_active": false, "kinetic_energy": "O 92%", "motion": "stretches Rh–O"}, {"frequency_cm-1": 480, "symmetry": "T2", "relative_intensity": 0, "raman_active": true, "kinetic_energy": "O 91%", "motion": "stretches Rh–O"}, {"frequency_cm-1": 482, "symmetry": "E", "relative_intensity": null, "raman_active": true, "kinetic_energy": "O 99%", "motion": "stretches Rh–O"}, {"frequency_cm-1": 483, "symmetry": "T1", "relative_intensity": null, "raman_active": false, "kinetic_energy": "O 93%", "motion": "stretches Rh–O"}, {"frequency_cm-1": 510, "symmetry": "T2", "relative_intensity": 100, "raman_active": true, "kinetic_energy": "O 84%, Rh 16%", "motion": "stretches Rh–O"}, {"frequency_cm-1": 542, "symmetry": "T2", "relative_intensity": 33, "raman_active": true, "kinetic_energy": "O 92%", "motion": "stretches Rh–O"}, {"frequency_cm-1": 546, "symmetry": "A1", "relative_intensity": null, "raman_active": true, "kinetic_energy": "O 99%", "motion": "stretches Rh–O"}, {"frequency_cm-1": 599, "symmetry": "T2", "relative_intensity": 19, "raman_active": true, "kinetic_energy": "O 93%", "motion": "stretches In–O and Rh–O"}, {"frequency_cm-1": 626, "symmetry": "A1", "relative_intensity": null, "raman_active": true, "kinetic_energy": "O 100%", "motion": "stretches In–O and Rh–O"}]}, "structure": {"cell": {"a": 8.648}, "sites": [["Li", "4a", 0, 0, 0], ["In", "4c", 0.25, 0.25, 0.25], ["Rh", "16e", 0.6272, 0.6272, 0.6272], ["O", "16e", 0.3885, 0.3885, 0.3885], ["O", "16e", 0.8615, 0.8615, 0.8615]], "relaxed_in": "r²SCAN", "starting_structure": "a calculated one from the Materials Cloud three-dimensional crystals database, as copied in the data set Massive Atomic Diversity"}, "ground_state": {"method": "r²SCAN", "program": "dft", "energy_above_hull_meV_per_atom": 5, "magnetic_order": "none"}, "notes_on_the_results": {"notes": ["The Born charges, as means over directions and each element's atoms, are 1.25 for Li, 3.18 for In, 2.72 for Rh and −1.91 for O. A line's dipole needn't follow from the mean Born charges, since their principal values run from 2.03 to 4.09 for Rh. A flat surface's strongest phonon polariton, at which the permittivity is −1, lies at 623 cm⁻¹, and most of its motion is that of lines of higher frequency than the one at 510 cm⁻¹."]}, "run_times": {"this_property": ["r²SCAN DFPT Γ-point phonons, permittivity and Born charges with their ground state (14 atoms, 5×5×5 k-mesh, further k-points of its own for the field's response): 45 s on 16 vCPUs (AMD EPYC)."]}}